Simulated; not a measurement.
{"formula": "EuVO4", "space_group": "I4_1/amd", "property": "relaxed structure and ground state", "method": {"name": "r²SCAN", "program": "ABINIT 10.8.3", "in_general": "The crystal is relaxed with density functional theory in ABINIT, a plane-wave PAW code, using r²SCAN, a meta-GGA functional, with spin. DFT starts from a learned potential's guess (PET-MAD or PET-OMat) where that lies near the starting structure, and from the starting structure too where the guess goes far. A few collinear magnetic orders are tried wherever a moment survives, and the relaxation keeps the starting symmetry unless such an order lowers it. All this is at 0 K, for perfectly ordered crystals, without zero-point energy, spin–orbit coupling, a Hubbard U or long-range dispersion forces. ABINIT's PAW files are the JTH set, which was made with PBE.", "caveats": ["r²SCAN puts Eu's filled 4f levels too high, which narrows the gap of a compound of divalent Eu or closes it, and its volume can be 5% too small. It also binds trivalent Eu too weakly, by about 0.6 eV for each Eu atom beyond its usual error, in our test against measurement."]}, "notes": ["r²SCAN puts Eu's filled 4f levels too high, which narrows the gap of a compound of divalent Eu or closes it, and its volume can be 5% too small. It also binds trivalent Eu too weakly, by about 0.6 eV for each Eu atom beyond its usual error, in our test against measurement."], "caution": "Some of these results are doubtful; see the notes after them.", "structure": {"origin_choice": 2, "cell": {"a": 7.256, "c": 6.411}, "sites": [["Eu", "4a", 0, 0.75, 0.125], ["V", "4b", 0, 0.25, 0.375], ["O", "16h", 0, 0.0672, 0.2055]], "relaxed_in": "r²SCAN", "starting_structure": "a calculated one from the Materials Project", "before_relaxation": {"space_group": "I4_1/amd", "origin_choice": 2, "cell": {"a": 7.295, "c": 6.402}, "sites": [["Eu", "4a", 0, 0.75, 0.125], ["V", "4b", 0, 0.25, 0.375], ["O", "16h", 0, 0.0685, 0.2043]]}}, "values": {"volume_Å3_per_atom": 14.06, "density_g_per_cm3": 5.25, "band_gap_eV": 1.09, "least_direct_gap_eV": 1.09, "magnetic_order": "antiferromagnetic", "net_spin_moment_μB_per_formula_unit": 0.0, "largest_atomic_spin_moment_μB": 5.81}, "notes_on_the_results": {"notes": ["Relaxed EuVO₄: space group I4_1/amd, 12 atoms in the primitive cell, 14.06 Å³ per atom, 5.25 g/cm³", "Neighbours: Eu has 8 O (4 at 2.36 and 4 at 2.50 Å) [distorted EuO₈ triangular dodecahedron]. V has 4 O at 1.71 Å [VO₄ tetrahedron, angles 101 to 114°]. O has 1 V at 1.71 Å and 2 Eu at 2.36 and 2.50 Å. The shortest Eu–V distance is 3.21 Å, Eu–Eu 3.97 Å and V–V 3.97 Å.", "A moment of about 6 μB marks Eu as trivalent, or nearly so. The real trivalent ion has no moment in its ground state, since its orbital moment, which is left out here, cancels its spin. r²SCAN also puts its one empty majority-spin 4f level at or just above the Fermi level, which closes any real gap or makes it far too narrow.", "Magnetism: antiferromagnetic, with no net moment. Spins are opposed in all of the Eu–Eu pairs at 3.97 Å. The spins form alternating (110) layers, 2.6 Å apart. The moments within atomic spheres, whose radii are about 0.4 of each atom's shortest bond and so grow with it, are Eu ±5.81 μB.", "This is the lowest state found from 16 collinear starts (eight more did not converge). On one structure close to the final one, rougher runs with fewer k-points give the states these energies in meV per Eu, by the share of Eu–Eu pairs that are opposed: half at 3.97 Å, all at 6.01 Å and 4/5 at 6.05 Å, −421; this order (all at 3.97 Å, all at 6.01 Å and 1/5 at 6.05 Å), −419; 1/4 at 3.97 Å, half at 6.01 Å and 3/5 at 6.05 Å, −419; half at 3.97 Å, none at 6.01 Å and all at 6.05 Å, −310; parallel, 0. With each relaxed and with the full k-points, this state lies 1.0 meV per Eu below parallel spins. The order that is lowest in the list has no final run to set against this one, so the pattern of the opposed spins is in doubt. The list leaves out further states, from −308 up. In the list, the state at 0 is a metal.", "The starting symmetry leaves electrons in a partly filled degenerate level, so strains that split it were tried too, and led to this state.", "Parallel spins gain 368 meV per Eu on leaving the crystal's symmetry, under which the electrons share a degenerate level's orbitals equally. That comes from filling some of those orbitals rather than others, together with the distortion, and mostly from the filling if the atoms hardly move. The comparison of the orders allows for it.", "Spin–orbit coupling, which is left out here, splits an f shell's levels by itself, so the real crystal may have no such gain and no such distortion.", "That distortion shifts atoms by up to 0.01 Å, which is averaged out in the structure above.", "Band gap (r²SCAN): 1.09 eV, direct, at Γ."], "on_the_method": {"caveats": ["A moment of about 6 μB marks Eu as trivalent, or nearly so. The real trivalent ion has no moment in its ground state, since its orbital moment, which is left out here, cancels its spin. r²SCAN also puts its one empty majority-spin 4f level at or just above the Fermi level, which closes any real gap or makes it far too narrow.", "The order that is lowest in the list has no final run to set against this one, so the pattern of the opposed spins is in doubt."]}}, "run_times": {"this_calculation": ["ABINIT, r²SCAN single point, 26 runs (spin-polarised): from 4.2 min (12 atoms, 72 k-points, light settings) to 7.3 h (24 atoms, 54 k-points) on 16 vCPUs, summing to 28 h.", "The learned potential PET-OMat, finite-difference Hessian to precondition DFT's relaxation, 6 runs: from 6 s (12 atoms) to 20 s (24 atoms) on 4 vCPUs, summing to 73 s.", "ABINIT, r²SCAN relaxation, 5 runs (spin-polarised): from 24 min (12 atoms, 5×5×5 k-mesh, 2 steps) to 4.7 h (24 atoms, 36 k-points, 2 steps) on 16 vCPUs, summing to 8.2 h.", "ABINIT, r²SCAN single point, with its SCF unconverged, 6 runs (12 atoms, spin-polarised): from 91 min (72 k-points, light settings) to 4.6 h (108 k-points) on 16 vCPUs, summing to 21 h.", "ABINIT, check of an input that wasn't run, unfinished, 3 runs: 1 to 2 s each on 16 vCPUs, summing to 5 s.", "ABINIT, r²SCAN single point, unfinished, 7 runs (spin-polarised, light settings): from 8.0 h (24 atoms, 64 k-points) to 8.0 h (48 atoms, 32 k-points) on 16 vCPUs, summing to 56 h.", "ABINIT, r²SCAN relaxation, unfinished (24 atoms, 54 k-points, spin-polarised): 8.0 h on 16 vCPUs (Intel Xeon).", "ABINIT, r²SCAN single point with band energies, 2 runs (12 atoms, 3×3×3 k-mesh, spin-polarised): 50 min (bands at 74 k-points) and 55 min (bands at 97 k-points) on 16 vCPUs (Intel Xeon).", "Together these used 1974 vCPU-hours."]}}